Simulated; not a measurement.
{"formula": "CrF3", "space_group": "Pnma", "property": "magnetic ordering temperature, exchange couplings and magnons", "method": {"name": "r²SCAN+U (U = 1 eV on Cr) fit to collinear orders' energies, with a classical Monte Carlo", "program": "The DFT code and UppASD 6.0.2", "known_error": "On oxides and fluorides with a U it was mostly too low, and came within a quarter of the measured ordering temperature for 7 of 9 in our first test but only 1 of 11 in a second, where it gave 0.1 to 2 times the measured one, and it was far too high for a ferromagnetic iodide."}, "notes": ["The couplings are from the energies of collinear orders, with the relaxed crystal held. 20 runs were made, in cells of up to 32 atoms. The k-meshes have 32 to 72 points.", "The magnons are from linear spin-wave theory without anisotropy.", "The Curie–Weiss temperature is much rougher than an ordering temperature, and can have the wrong sign where couplings compete.", "A coupling's neighbours are the number of such pairs that an atom of its first site has, on average.", "With the same couplings, quantum spins S would have mean-field and Curie–Weiss temperatures (S + 1)/S times as large as these classical ones.", "With a U the couplings and magnons may still be too strong. Classical spins order too low, which can hide that in the temperature.", "The remaining notes are on the crystal's structure and ground state.", "In our tests on five chlorides and bromides, the gap in r²SCAN with a U was up to 1.5 eV too narrow. We have tested no fluoride, whose gap may be several eV too narrow.", "r²SCAN+U can choose the wrong magnetic order, or give one to a crystal that really has none."], "values": {"neel_temperature_K": 32, "mean_field_temperature_K": 43, "curie_weiss_temperature_K": -37, "model_keeps_the_order": true, "magnon_bandwidth_meV": 7.8, "fastest_magnon_speed_km_per_s": 2.6, "mean_spins_with_what_they_induce_μB": {"Cr": 3.0}, "chief_couplings": [{"pair": "Cr–Cr", "distance_Å": 3.63, "neighbours": 4, "spins": "opposed", "J_meV": -1.88}, {"pair": "Cr–Cr", "distance_Å": 3.63, "neighbours": 2, "spins": "opposed", "J_meV": -1.39}, {"pair": "Cr–Cr", "distance_Å": 4.99, "neighbours": 2, "spins": "parallel", "J_meV": 0.05}, {"pair": "Cr–Cr", "distance_Å": 5.14, "neighbours": 4, "spins": "parallel", "J_meV": 0.02}, {"pair": "Cr–Cr", "distance_Å": 5.14, "neighbours": 4, "spins": "parallel", "J_meV": 0.01}, {"pair": "Cr–Cr", "distance_Å": 5.26, "neighbours": 2, "spins": "parallel", "J_meV": 0.02}, {"pair": "Cr–Cr", "distance_Å": 6.18, "neighbours": 4, "spins": "opposed", "J_meV": 0.0}, {"pair": "Cr–Cr", "distance_Å": 6.4, "neighbours": 4, "spins": "opposed", "J_meV": 0.0}, {"pair": "Cr–Cr", "distance_Å": 7.25, "neighbours": 2, "spins": "parallel", "J_meV": 0.18}, {"pair": "Cr–Cr", "distance_Å": 7.28, "neighbours": 2, "spins": "parallel", "J_meV": 0.09}]}, "measured": ["Measured on CrF3 (rhombohedral, R-3c): Curie-Weiss temperature -125 K.", "Measured on CrF3 (R-3c): Curie-Weiss temperature -124 K.", "Measured on CrF3 (VF3 type, R-3c): Néel temperature 69.8 K (canted antiferromagnet)."], "structure": {"cell": {"a": 5.26, "b": 7.278, "c": 4.994}, "sites": [["Cr", "4a", 0, 0, 0], ["F", "4c", 0.0267, 0.25, 0.1164], ["F", "8d", 0.1935, 0.0574, 0.6871]], "relaxed_in": "r²SCAN+U (U = 1 eV on Cr)", "starting_structure": "a calculated one from the Alexandria database"}, "ground_state": {"method": "r²SCAN+U", "program": "dft", "energy_above_hull_meV_per_atom": 5, "magnetic_order": "antiferromagnetic"}, "notes_on_the_results": {"notes": ["They are fitted to E = −Σ J e·e over pairs of unit vectors, so a positive J favours parallel spins. There are 10 couplings, out to 7.3 Å, which take in those of longer bonds. The fit has no separate term for one bond within that reach, at 7.25 Å, so its coupling is either missing or taken in by others. The fit misses the energies by 0.00 meV per spin, where those energies span 10 meV per spin.", "All of one atom's couplings add up to: Cr +11.1 meV. In such a sum each counts as positive where it favours this order. In the model, parallel spins lie 10 meV per spin above this order, with the structure held.", "In the model this order is stable against every small turn, so no spiral, canting or other order lies lower.", "The remaining notes are on the crystal's structure and ground state.", "The crystal lies 5 meV per atom above another structure of this formula, a measured one (COD 2102652) in space group R-3c."]}, "run_times": {"this_property": ["r²SCAN+U single point, 10 runs (spin-polarised): from 13 s (16 atoms, 72 k-points) to 30 s (32 atoms, 32 k-points) on 4 vCPUs (AMD EPYC), summing to 3.1 min.", "r²SCAN+U single point, 10 runs (32 atoms, spin-polarised): from 8 s (36 k-points) to 15 s (32 k-points) on 16 vCPUs (AMD EPYC), summing to 1.9 min.", "UppASD, classical Heisenberg Monte Carlo temperature scan with the model's ground state and spin waves (4 spins and 60 couplings per cell, supercells of some thousands of spins): 14 s on 16 vCPUs (Intel Xeon).", "Together these used 47 vCPU-minutes."]}}